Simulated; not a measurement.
{"formula": "Pd2CuZn3Al3", "space_group": "P-62m", "property": "relaxed structure and formation energy", "method": {"name": "r²SCAN", "program": "dft", "known_error": "On alloys and other crystals with few anions or none in our tests, it missed measured formation enthalpies by 0.05 eV per atom and volumes by 1.5% on average. Its competing phases and elements may have used any of our builds. Put on one zero, their energies agreed within 0.13 meV per atom in nine of ten, but about one magnetic run in fifty ended in another state."}, "notes": ["A learned potential took the relaxation's first steps, and DFT finished it. No distortion of lower symmetry was looked for, except any that an order of spins or orbitals brings, so the crystal may be unstable against one.", "The hull is built from a list of measured and predicted phases of these elements, in the same method. Most of those were relaxed by a learned potential and then loosely by DFT, which in a few left the potential's cell as it was.", "In our tests the cohesive energies of 22 transition metals missed by 0.4 eV per atom on average, and a compound carries its elements' errors in proportion.", "The states at the Fermi level are averaged over about 0.1 eV.", "The formation energy is relative to fcc Pd (ferromagnetic in r²SCAN, unlike the real metal; the moments lower that metal by about 10 meV per Pd atom), fcc Cu, hcp Zn and fcc Al.", "Our list of phases has no other structure of this formula, so none was compared."], "structure": {"cell": {"a": 7.196, "c": 2.841}, "sites": [["Pd", "2c", "1/3", "2/3", 0], ["Cu", "1b", 0, 0, 0.5], ["Zn", "3f", 0.2831, 0, 0], ["Al", "3g", 0.6292, 0, 0.5]], "relaxed_in": "r²SCAN", "before_relaxation": {"source": "a calculated one from the Alexandria database", "space_group": "P-62m", "cell": {"a": 7.229, "c": 2.926}, "sites": [["Pd", "2c", "1/3", "2/3", 0], ["Cu", "1b", 0, 0, 0.5], ["Zn", "3f", 0.2821, 0, 0], ["Al", "3g", 0.627, 0, 0.5]]}}, "values": {"formation_energy_eV_per_atom": -0.397, "energy_above_hull_meV_per_atom": 89, "cohesive_energy_eV_per_atom": 3.43, "band_gap_eV": 0.0, "states_at_fermi_level_per_eV_per_atom": 0.25, "unenhanced_sommerfeld_coefficient_mJ_per_K2_per_mol_of_atoms": 0.58, "density_g_per_cm3": 7.21, "volume_Å3_per_atom": 14.16, "magnetic_order": "none", "dimensions_of_bonding": 3, "is_polar": false, "nearest_neighbours_Å": {"Cu–Zn": 2.48, "Pd–Zn": 2.6, "Cu–Al": 2.67}, "neighbours": {"Pd": "3 Zn at 2.60 Å, 6 Al at 2.68 Å and 2 Pd at 2.84 Å", "Cu": "6 Zn at 2.48 Å, 3 Al at 2.67 Å and 2 Cu at 2.84 Å", "Zn": "2 Cu at 2.48 Å, 2 Pd at 2.60 Å, 6 Al (4 at 2.80 and 2 at 2.87 Å) and 2 Zn at 2.84 Å [anticuboctahedron]", "Al": "1 Cu at 2.67 Å, 4 Pd at 2.68 Å, 6 Zn (4 at 2.80 and 2 at 2.87 Å) and 2 Al at 2.84 Å"}, "lowest_mixture_of_other_formulas": [{"formula": "Pd2Al3", "space_group": "P-3m1", "share_of_atoms": 0.556, "formation_energy_eV_per_atom": -0.804, "structure_is_from": "the Materials Project"}, {"formula": "Cu17Zn35", "space_group": "P1", "share_of_atoms": 0.275, "formation_energy_eV_per_atom": -0.115, "structure_is_from": "the Materials Project"}, {"formula": "CuZn7", "space_group": "P-6m2", "share_of_atoms": 0.169, "formation_energy_eV_per_atom": -0.048, "structure_is_from": "Alexandria"}], "energy_above_that_mixture_meV_per_atom": 89}, "notes_on_the_results": {"notes": ["No lower state came from starting with parallel spins."]}, "run_times": {"relaxation_and_ground_state": ["The learned potential PET-MAD, first guess at the structure, which DFT may not use (9 atoms): 12 s on 4 vCPUs (AMD EPYC).", "r²SCAN single point, 5 runs (9 atoms): from 18 s (300 k-points, light settings) to 31 s (833 k-points) on 4 vCPUs (Intel Xeon), summing to 2.3 min.", "r²SCAN relaxation (9 atoms, 351 k-points, 5 steps): 38 s on 4 vCPUs (Intel Xeon).", "r²SCAN single point with band energies (9 atoms, 504 k-points, bands at 164 k-points): 10 s on 16 vCPUs (AMD EPYC).", "Together these used 15 vCPU-minutes."]}}